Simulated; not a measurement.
{"formula": "MgNi2Zn", "space_group": "P4/mmm", "property": "optical response and colour of a metal", "method": {"name": "r²SCAN", "program": "dft", "known_error": "In our tests on 21 metals, its reflectance near 633 nm missed the measured one by 4 percentage points in the median, but by 19 to 28 in copper, TiN and AuAl₂, and in an earlier test by 38 in VN."}, "notes": ["The spectrum is that of independent particles, without local fields or spin–orbit coupling. The free electrons' damping isn't calculated, but taken as 0.1 eV. The transitions between bands are smeared by 0.1 eV, and their lifetimes, which would smooth peaks and dips, are left out.", "A reflectance is a flat surface's at normal incidence, and the colour is that of its mirror reflection in daylight. They and ε are means over polarisations. The film is free-standing and has that mean ε, and the sunlight is AM1.5G. The sphere is far smaller than the wavelength, and a value for a range is a mean over photon energy. The dip is the lowest clear local minimum from 390 to 750 nm, and its place is only rough.", "The lowest plasmon is taken as the first energy at which ε₁ rises through zero with an ε₂ under 2, or under 5 if that zero is sharp. The strongest peak of energy loss can lie far higher. Over 8 eV ε₁ often grazes zero, so the plasmon can be many eV wide, and another zero could have counted. Its energy hasn't been tested against measurement."], "values": {"unscreened_plasma_energy_of_free_electrons_eV": 5.05, "least_unscreened_plasma_energy_over_polarisations_eV": 4.42, "polarisation_of_plasmon_and_onset": "along c", "lowest_plasmon_eV": 12.2, "interband_onset_eV": null, "reflectance_percent": {"450 nm": 39, "550 nm": 56, "633 nm": 63, "650 nm": 64}, "permittivity_at_633_nm": {"ε1": -8.5, "ε2": 14}, "dip_in_reflectance": {"wavelength_nm": 420, "reflectance_percent": 35}, "interband_ε2": {"0.5 eV": 98, "0.75 eV": 44, "1 eV": 32, "1.25 eV": 26, "1.5 eV": 21, "2 eV": 13, "3 eV": 9.1, "5 eV": 6.2}, "plasmonic_quality_−ε1/ε2_at_633_nm": 0.62, "colour_CIELAB": {"L*": 80, "a*": 0, "b*": 17, "C*": 17}, "sunlight_absorbed_by_an_opaque_piece_percent": 37, "daylight_through_a_10_nm_film_percent": 36, "width_of_hyperbolic_range_eV": 0.0, "absorption_of_a_small_sphere_in_water_um2_per_um3": {"400 to 700 nm": 23, "700 to 1350 nm": 4.8}, "mean_interband_ε2_from_800_to_2500_nm": 37}, "structure": {"cell": {"a": 3.903, "c": 3.255}, "sites": [["Mg", "1a", 0, 0, 0], ["Ni", "2e", 0, 0.5, 0.5], ["Zn", "1c", 0.5, 0.5, 0]], "relaxed_in": "r²SCAN", "starting_structure": "a calculated one from the Alexandria database"}, "ground_state": {"method": "r²SCAN", "program": "dft", "energy_above_hull_meV_per_atom": 44, "magnetic_order": "none"}, "notes_on_the_results": {"notes": ["The free electrons' plasma energy is 5.05 eV (4.4 across c and 6.1 along c). The plasmon is given for light polarised along c, where the crystal conducts best. That polarisation's ε₁ first rises through zero at 2.84 eV, but with an ε₂ of 7.3 that is too damped to count as a plasmon. The lowest zero that is sharp, or has little loss, is the plasmon at 12.20 eV.", "Up to 8 eV, the mean ε₂ of the transitions between bands has local peaks of 123 at 0.4 eV and 14 at 3.6 eV. For light polarised along c, the ε₂ of the transitions between bands is already over 1 at 0.3 eV, the lowest energy that is looked at, so no onset is given. A clear window, in which it stays under 1 just above the plasmon, is looked for only where the plasmon lies under 5 eV.", "At 633 nm, depending on the polarisation, it reflects 62% across c and 65% along c, a contrast of 3 points.", "Between 0.5 and 5 eV, a small sphere of it in water absorbs with its most prominent peak at 2.68 eV, where its cross-section for each volume is 33 μm² per μm³ and ε is −2.3 + 7.7i for the polarisation that absorbs most. By 5 eV that cross-section has risen further, to 88. The sphere's plasmon needs ε₁ near −3.5 and a small ε₂.", "From 3.58 eV to 3.99 eV, ε₁ is negative for one polarisation and positive for another, and that is the widest of several such stretches. But to count as hyperbolic it has to be larger in size than ε₂ in both, and no such range is 0.05 eV wide. Within that stretch it comes nearest at 3.64 eV, where ε is 1.9 + 12i across c and −3.3 + 19i along c."]}, "run_times": {"this_property": ["r²SCAN single point with independent-particle optics (4 atoms, 1,152 k-points, 576-point k-mesh for the optics, 58 bands, k·p interpolation between the k-points): 28 s on 4 vCPUs (AMD EPYC)."]}}